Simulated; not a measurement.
{"series": "elimination from an adsorbed fragment, as the site's atoms change (reaction: SnH₃* + H* → SnH₂* + H₂(g); crystal: Si; face: (110); cover of the other sites: H; site: two bonded surface atoms)", "what_changes": "the site's atoms", "about": "These values are gathered from the members' own records, and the series may have further members that aren't given here. A pair of members is compared in the methods that have both. The methods disagree on it if two put it in opposite orders, each by more than any stated margin, and it's otherwise too close to tell if one is within that margin. Signs are counted likewise. A percentage is null where the mean size is within the margin. Agreement between methods doesn't show that they're right.", "quantities": [{"quantity": "the barrier from the lowest earlier minimum on the surface to the saddle, in eV", "methods_and_checks": ["Plane-wave PAW DFT on slabs in VASP 6.6.1, with no zero-point terms. A learned potential proposed the structures, r²SCAN+rVV10 converged them, and any other method is a single point on those. This sort of step hasn't been checked against measurements. Where 17 of our saddles' energies from the gas were set against experiments, mostly for small molecules on silicon and metals, r²SCAN+rVV10 was off by 0.38 eV on average (70% of their mean size), and too low in 16. On the same structures the error was 0.30 eV (55%) in rev-vdW-DF2, 0.28 eV (51%) in RPBE. These checks, and any counts of repeated searches, are from calculations in our DFT code, another code. On our DFT code's structures for 81 cases, VASP's barriers and energies differed from that code's by a mean 0.016 eV in r²SCAN+rVV10 (1.4% of their mean size), by 0.009 eV or less in HSE06-D3(BJ) and RPBE (under 1%), and by 0.031 eV in rev-vdW-DF2 (3%). In the 38 quickest of 64 cases that were repeated whole, r²SCAN+rVV10's values differed by a median 0.013 eV (1%). But three of those searches ended with another path or site, and had values up to fourfold, or 1.5 eV, apart. RPBE has no dispersion term, so can put a state that dispersion binds, as it does a large adsorbed molecule, far too high. The methods' agreement is therefore also counted without it. A value “on a cluster” is a hybrid's on the slab, corrected to the named method on a cluster that is cut from it, and so isn't independent of that hybrid's."], "members": [{"member": "at two bonded surface atoms (Ge–SnH₃ and Ge–H)", "note": "Its own record lists a doubt.", "r²SCAN+rVV10": 1.53, "CCSD(T) on a cluster": 1.83, "HSE06-D3(BJ)": 1.56, "rev-vdW-DF2": 1.27, "RPBE": 1.35, "ωB97M-V on a cluster": 1.87}, {"member": "at two bonded surface atoms (Si–SnH₃ and Si–H)", "note": "Its own record lists a doubt. Its largest rise ends at a product far above its lowest.", "r²SCAN+rVV10": 1.94, "CCSD(T) on a cluster": 2.21, "HSE06-D3(BJ)": 1.91, "rev-vdW-DF2": 1.68, "RPBE": 1.78, "ωB97M-V on a cluster": 2.19}], "agreement": {"margin": 0.03, "all methods but CCSD(T) on a cluster and RPBE and ωB97M-V on a cluster": {"on_each_member's_sign": {"agree": 2, "disagree": 0}, "on_each_pair's_order": {"agree": 1, "disagree": 0}}, "all methods": {"on_each_member's_sign": {"agree": 2, "disagree": 0}, "on_each_pair's_order": {"agree": 1, "disagree": 0}}, "HSE06-D3(BJ) against r²SCAN+rVV10": {"on_each_member's_sign": {"agree": 2, "disagree": 0}, "on_each_pair's_order": {"agree": 1, "disagree": 0}, "mean_difference": 0.0, "mean_absolute_difference_as_percent_of_the_mean_size": 1.7, "mean_absolute_difference_in_changes_between_members_as_percent_of_their_mean_size": 14.6}, "rev-vdW-DF2 against r²SCAN+rVV10": {"on_each_member's_sign": {"agree": 2, "disagree": 0}, "on_each_pair's_order": {"agree": 1, "disagree": 0}, "mean_difference": -0.26, "mean_absolute_difference_as_percent_of_the_mean_size": 15.0, "mean_absolute_difference_in_changes_between_members_as_percent_of_their_mean_size": 0.0}, "CCSD(T) on a cluster against r²SCAN+rVV10": {"on_each_member's_sign": {"agree": 2, "disagree": 0}, "on_each_pair's_order": {"agree": 1, "disagree": 0}, "mean_difference": 0.285, "mean_absolute_difference_as_percent_of_the_mean_size": 16.4, "mean_absolute_difference_in_changes_between_members_as_percent_of_their_mean_size": 7.3}, "RPBE against r²SCAN+rVV10": {"on_each_member's_sign": {"agree": 2, "disagree": 0}, "on_each_pair's_order": {"agree": 1, "disagree": 0}, "mean_difference": -0.17, "mean_absolute_difference_as_percent_of_the_mean_size": 9.8, "mean_absolute_difference_in_changes_between_members_as_percent_of_their_mean_size": 4.9}, "ωB97M-V on a cluster against r²SCAN+rVV10": {"on_each_member's_sign": {"agree": 2, "disagree": 0}, "on_each_pair's_order": {"agree": 1, "disagree": 0}, "mean_difference": 0.295, "mean_absolute_difference_as_percent_of_the_mean_size": 17.0, "mean_absolute_difference_in_changes_between_members_as_percent_of_their_mean_size": 22.0}}}, {"quantity": "the largest rise on the whole way from the reactants to the products, any desorption included, in eV", "methods_and_checks": ["Plane-wave PAW DFT on slabs in VASP 6.6.1, with no zero-point terms. A learned potential proposed the structures, r²SCAN+rVV10 converged them, and any other method is a single point on those. This sort of step hasn't been checked against measurements. Where 17 of our saddles' energies from the gas were set against experiments, mostly for small molecules on silicon and metals, r²SCAN+rVV10 was off by 0.38 eV on average (70% of their mean size), and too low in 16. On the same structures the error was 0.30 eV (55%) in rev-vdW-DF2, 0.28 eV (51%) in RPBE. These checks, and any counts of repeated searches, are from calculations in our DFT code, another code. On our DFT code's structures for 81 cases, VASP's barriers and energies differed from that code's by a mean 0.016 eV in r²SCAN+rVV10 (1.4% of their mean size), by 0.009 eV or less in HSE06-D3(BJ) and RPBE (under 1%), and by 0.031 eV in rev-vdW-DF2 (3%). In the 38 quickest of 64 cases that were repeated whole, r²SCAN+rVV10's values differed by a median 0.013 eV (1%). But three of those searches ended with another path or site, and had values up to fourfold, or 1.5 eV, apart. RPBE has no dispersion term, so can put a state that dispersion binds, as it does a large adsorbed molecule, far too high. The methods' agreement is therefore also counted without it. A value “on a cluster” is a hybrid's on the slab, corrected to the named method on a cluster that is cut from it, and so isn't independent of that hybrid's."], "members": [{"member": "at two bonded surface atoms (Ge–SnH₃ and Ge–H)", "note": "Its own record lists a doubt.", "r²SCAN+rVV10": 1.53, "CCSD(T) on a cluster": 1.83, "HSE06-D3(BJ)": 1.56, "rev-vdW-DF2": 1.27, "RPBE": 1.35, "ωB97M-V on a cluster": 1.87}, {"member": "at two bonded surface atoms (Si–SnH₃ and Si–H)", "note": "Its own record lists a doubt. Its largest rise ends at a product far above its lowest.", "r²SCAN+rVV10": 1.98, "CCSD(T) on a cluster": 2.21, "HSE06-D3(BJ)": 1.99, "rev-vdW-DF2": 1.7, "RPBE": 1.78, "ωB97M-V on a cluster": 2.19}], "agreement": {"margin": 0.03, "all methods but CCSD(T) on a cluster and RPBE and ωB97M-V on a cluster": {"on_each_member's_sign": {"agree": 2, "disagree": 0}, "on_each_pair's_order": {"agree": 1, "disagree": 0}}, "all methods": {"on_each_member's_sign": {"agree": 2, "disagree": 0}, "on_each_pair's_order": {"agree": 1, "disagree": 0}}, "HSE06-D3(BJ) against r²SCAN+rVV10": {"on_each_member's_sign": {"agree": 2, "disagree": 0}, "on_each_pair's_order": {"agree": 1, "disagree": 0}, "mean_difference": 0.02, "mean_absolute_difference_as_percent_of_the_mean_size": 1.1, "mean_absolute_difference_in_changes_between_members_as_percent_of_their_mean_size": 4.4}, "rev-vdW-DF2 against r²SCAN+rVV10": {"on_each_member's_sign": {"agree": 2, "disagree": 0}, "on_each_pair's_order": {"agree": 1, "disagree": 0}, "mean_difference": -0.27, "mean_absolute_difference_as_percent_of_the_mean_size": 15.4, "mean_absolute_difference_in_changes_between_members_as_percent_of_their_mean_size": 4.4}, "CCSD(T) on a cluster against r²SCAN+rVV10": {"on_each_member's_sign": {"agree": 2, "disagree": 0}, "on_each_pair's_order": {"agree": 1, "disagree": 0}, "mean_difference": 0.265, "mean_absolute_difference_as_percent_of_the_mean_size": 15.1, "mean_absolute_difference_in_changes_between_members_as_percent_of_their_mean_size": 15.6}, "RPBE against r²SCAN+rVV10": {"on_each_member's_sign": {"agree": 2, "disagree": 0}, "on_each_pair's_order": {"agree": 1, "disagree": 0}, "mean_difference": -0.19, "mean_absolute_difference_as_percent_of_the_mean_size": 10.8, "mean_absolute_difference_in_changes_between_members_as_percent_of_their_mean_size": 4.4}, "ωB97M-V on a cluster against r²SCAN+rVV10": {"on_each_member's_sign": {"agree": 2, "disagree": 0}, "on_each_pair's_order": {"agree": 1, "disagree": 0}, "mean_difference": 0.275, "mean_absolute_difference_as_percent_of_the_mean_size": 15.7, "mean_absolute_difference_in_changes_between_members_as_percent_of_their_mean_size": 28.9}}}, {"quantity": "the reaction energy, in eV", "methods_and_checks": ["Plane-wave PAW DFT on slabs in VASP 6.6.1, with no zero-point terms. A learned potential proposed the structures, r²SCAN+rVV10 converged them, and any other method is a single point on those. This sort of step hasn't been checked against measurements. Where 17 of our saddles' energies from the gas were set against experiments, mostly for small molecules on silicon and metals, r²SCAN+rVV10 was off by 0.38 eV on average (70% of their mean size), and too low in 16. On the same structures the error was 0.30 eV (55%) in rev-vdW-DF2, 0.28 eV (51%) in RPBE. These checks, and any counts of repeated searches, are from calculations in our DFT code, another code. On our DFT code's structures for 81 cases, VASP's barriers and energies differed from that code's by a mean 0.016 eV in r²SCAN+rVV10 (1.4% of their mean size), by 0.009 eV or less in HSE06-D3(BJ) and RPBE (under 1%), and by 0.031 eV in rev-vdW-DF2 (3%). In the 38 quickest of 64 cases that were repeated whole, r²SCAN+rVV10's values differed by a median 0.013 eV (1%). But three of those searches ended with another path or site, and had values up to fourfold, or 1.5 eV, apart. RPBE has no dispersion term, so can put a state that dispersion binds, as it does a large adsorbed molecule, far too high. The methods' agreement is therefore also counted without it. A value “on a cluster” is a hybrid's on the slab, corrected to the named method on a cluster that is cut from it, and so isn't independent of that hybrid's."], "members": [{"member": "at two bonded surface atoms (Ge–SnH₃ and Ge–H)", "note": "Its own record lists a doubt.", "r²SCAN+rVV10": 1.18, "HSE06-D3(BJ)": 1.28, "rev-vdW-DF2": 1.06, "RPBE": 0.92}, {"member": "at two bonded surface atoms (Si–SnH₃ and Si–H)", "note": "Its own record lists a doubt. Its largest rise ends at a product far above its lowest.", "r²SCAN+rVV10": 1.33, "HSE06-D3(BJ)": 1.4, "rev-vdW-DF2": 1.22, "RPBE": 1.06}], "agreement": {"margin": 0.03, "all methods but RPBE": {"on_each_member's_sign": {"agree": 2, "disagree": 0}, "on_each_pair's_order": {"agree": 1, "disagree": 0}}, "all methods": {"on_each_member's_sign": {"agree": 2, "disagree": 0}, "on_each_pair's_order": {"agree": 1, "disagree": 0}}, "HSE06-D3(BJ) against r²SCAN+rVV10": {"on_each_member's_sign": {"agree": 2, "disagree": 0}, "on_each_pair's_order": {"agree": 1, "disagree": 0}, "mean_difference": 0.085, "mean_absolute_difference_as_percent_of_the_mean_size": 6.8, "mean_absolute_difference_in_changes_between_members_as_percent_of_their_mean_size": 20.0}, "rev-vdW-DF2 against r²SCAN+rVV10": {"on_each_member's_sign": {"agree": 2, "disagree": 0}, "on_each_pair's_order": {"agree": 1, "disagree": 0}, "mean_difference": -0.115, "mean_absolute_difference_as_percent_of_the_mean_size": 9.2, "mean_absolute_difference_in_changes_between_members_as_percent_of_their_mean_size": 6.7}, "RPBE against r²SCAN+rVV10": {"on_each_member's_sign": {"agree": 2, "disagree": 0}, "on_each_pair's_order": {"agree": 1, "disagree": 0}, "mean_difference": -0.265, "mean_absolute_difference_as_percent_of_the_mean_size": 21.1, "mean_absolute_difference_in_changes_between_members_as_percent_of_their_mean_size": 6.7}}}]}